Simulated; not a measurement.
{"formula": "Pt5Ag", "space_group": "P4/mmm", "property": "optical response and colour of a metal", "method": {"name": "r²SCAN", "program": "dft", "known_error": "In our tests on 21 metals, its reflectance near 633 nm missed the measured one by 4 percentage points in the median, but by 19 to 28 in copper, TiN and AuAl₂, and in an earlier test by 38 in VN."}, "notes": ["The spectrum is that of independent particles, without local fields or spin–orbit coupling. The free electrons' damping isn't calculated, but taken as 0.1 eV. The transitions between bands are smeared by 0.1 eV, and their lifetimes, which would smooth peaks and dips, are left out.", "A reflectance is a flat surface's at normal incidence, and the colour is that of its mirror reflection in daylight. They and ε are means over polarisations. The film is free-standing and has that mean ε, and the sunlight is AM1.5G. The sphere is far smaller than the wavelength, and a value for a range is a mean over photon energy.", "These are the figures of the magnetic order that is given, and can change much with that order. The plasma energy and colour can be far off if the moments are false.", "The lowest plasmon is taken as the first energy at which ε₁ rises through zero with an ε₂ under 2, or under 5 if that zero is sharp."], "caution": "The crystal's structure or ground state is in some doubt; see the notes after the results.", "structure": {"cell": {"a": 2.78, "c": 12.099}, "sites": [["Pt", "1a", 0, 0, 0], ["Pt", "2g", 0, 0, 0.3255], ["Pt", "2h", 0.5, 0.5, 0.1626], ["Ag", "1d", 0.5, 0.5, 0.5]], "relaxed_in": "r²SCAN", "starting_structure": "a calculated one from the Alexandria database"}, "values": {"unscreened_plasma_energy_of_free_electrons_eV": 6.16, "least_unscreened_plasma_energy_over_polarisations_eV": 4.6, "polarisation_of_plasmon_and_onset": "across c", "lowest_plasmon_eV": null, "interband_onset_eV": null, "reflectance_percent": {"450 nm": 68, "550 nm": 73, "633 nm": 76, "650 nm": 76}, "permittivity_at_633_nm": {"ε1": -21, "ε2": 22}, "interband_ε2": {"0.5 eV": 162, "0.75 eV": 87, "1 eV": 53, "1.25 eV": 41, "1.5 eV": 32, "2 eV": 20, "3 eV": 11, "5 eV": 4.4}, "plasmonic_quality_−ε1/ε2_at_633_nm": 0.96, "colour_CIELAB": {"L*": 88, "a*": 0, "b*": 4, "C*": 4}, "sunlight_absorbed_by_an_opaque_piece_percent": 23, "daylight_through_a_10_nm_film_percent": 20, "width_of_hyperbolic_range_eV": 0.0, "absorption_of_a_small_sphere_in_water_um2_per_um3": {"400 to 700 nm": 13, "700 to 1350 nm": 2.3}, "mean_interband_ε2_from_800_to_2500_nm": 66}, "ground_state": {"method": "r²SCAN", "program": "dft", "energy_above_hull_meV_per_atom": 32, "magnetic_order": "ferromagnetic", "kind_of_order_is_decided_in_this_method": false}, "notes_on_the_results": {"notes": ["The free electrons' plasma energy is 6.16 eV (6.8 across c and 4.6 along c). The plasmon is given for light polarised across c, where the crystal conducts best. That polarisation's ε₁ first rises through zero at 6.07 eV, but with an ε₂ of 3.6 that is too damped to count as a plasmon. With such a loss a zero counts only if its width is under a fifth of its energy, and this one's width is 3.71 eV. That polarisation has no plasmon up to 24 eV.", "For light polarised across c, the ε₂ of the transitions between bands is already over 1 at 0.3 eV, the lowest energy that is looked at, so no onset is given.", "At 633 nm, depending on the polarisation, it reflects 77% across c and 73% along c, a contrast of 4 points.", "The absorption of a small sphere of it in water has no strong, clear peak between 0.5 and 5 eV, but rises to 113 μm² per μm³ by 5 eV. The sphere's plasmon needs ε₁ near −3.5 and a small ε₂.", "From 6.07 eV to 6.26 eV, ε₁ is negative for one polarisation and positive for another. But to count as hyperbolic it has to be larger in size than ε₂ in both, and no such range is 0.05 eV wide. Within that stretch it comes nearest at 6.17 eV, where ε is 0.22 + 3.6i across c and −0.21 + 3.5i along c.", "The remaining notes are on the crystal's structure and ground state.", "The magnetic order is undecided, since the lowest states are too close to rank with confidence. DFT often gives a metal weak moments that the real one lacks, so this one's may not be real.", "The moments vanish in a run with spin–orbit coupling, so the magnetic order that is given may exist only without it."]}, "run_times": {"this_property": ["r²SCAN single point with independent-particle optics (6 atoms, 900 k-points, 450-point k-mesh for the optics, 112 bands, k·p interpolation between the k-points, spin-polarised): 3.3 min on 4 vCPUs (AMD EPYC)."]}}